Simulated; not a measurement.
{"formula": "MgMnIn4S8", "space_group": "R3m", "property": "piezoelectric response", "method": {"name": "r²SCAN, from the Berry phases and stresses of strained cells, the Born charges and the vibrations at Γ, at 0 K, with those charges from Berry phases, and with the electronic permittivity in PBEsol+U (U = 3.9 eV on Mn), in its magnetic order and averaged over that order's domains", "program": "dft", "known_error": "In our tests of r²SCAN on three crystals like wurtzite, d₃₃ was 2 to 20% from the measured one, and a soft crystal's coefficients, or those whose electrons' and atoms' parts largely cancel, can be much further off; none of those tests was on a magnet."}, "notes": ["The coefficients are the independent ones of one structural domain, in Voigt's notation, with x along a and y in the plane of a and b. e is for a held strain, and d for a free crystal. Both change sign in the inverted crystal.", "The remaining notes are on the crystal's structure and ground state.", "r²SCAN can choose the wrong magnetic order, or give one to a crystal that really has none."], "caution": "Some of these results are doubtful; see the notes after them.", "structure": {"cell": {"a": 7.652, "c": 18.526}, "sites": [["Mg", "3a", 0, 0, 0], ["Mn", "3a", 0, 0, 0.3753], ["In", "3a", 0, 0, 0.7607], ["In", "9b", 0.1625, 0.8375, 0.2144], ["S", "3a", 0, 0, 0.1342], ["S", "3a", 0, 0, 0.6238], ["S", "9b", 0.1525, 0.8475, 0.4642], ["S", "9b", 0.1768, 0.8232, 0.9613]], "relaxed_in": "r²SCAN", "starting_structure": "a calculated one from the Alexandria database"}, "values": {"largest_longitudinal_e_C_per_m2": null, "largest_longitudinal_d_pC_per_N": null, "largest_shear_d_pC_per_N": null, "size_of_hydrostatic_d_pC_per_N": null, "largest_longitudinal_g_mV_m_per_N": null, "largest_thickness_coupling_k2_percent": null, "largest_shear_thickness_coupling_k2_percent": null, "largest_clamped_film_e31f_C_per_m2": null, "largest_harvesting_figure_GPa": null, "e_C_per_m2": null, "d_pC_per_N": null}, "ground_state": {"method": "r²SCAN", "program": "dft", "energy_above_hull_meV_per_atom": 18, "magnetic_order": "antiferromagnetic"}, "notes_on_the_results": {"notes": ["Perturbation theory here doesn't take r²SCAN with spin, so the electronic permittivity, on which k² and g rest in part, is PBEsol+U's. HSE06 gave no electronic permittivity. The response to a field didn't converge with the k-points of our usual mesh, and no finer one was run. So PBEsol stood in for HSE06, with a U of 3.9 eV on Mn. In our tests PBEsol+U's value was 8 to 34% above HSE06's in seven magnets, and 81% in one with a narrow gap, so it doesn't compare well with another crystal's in HSE06.", "The numbers that follow are only as calculated, and are too unsure to count as results. In PBEsol+U the least direct gap is only 0.18 eV, under our limit of 0.3 eV, below which the response to a field may not be converged.", "Piezoelectric stress coefficients, with x along a and y in the plane of a and b: e₁₅ = −0.04, e₂₂ = 0.07, e₃₁ = −0.06 and e₃₃ = 0.08 C/m². Strain coefficients, for a free crystal, as calculated but too unsure to count: d₁₅ = −0.8, d₂₂ = 0.9, d₃₁ = −0.7 and d₃₃ = 1.2 pC/N.", "Elastic constants, with the atoms free and no field: C₁₁ = 123, C₁₂ = 57.0, C₁₃ = 45.7, C₃₃ = 118, C₄₄ = 22.6 and C₁₄ = 12.3 GPa.", "The longitudinal e is largest in size along (x, y, z) = (0.00, −0.94, 0.33), at −0.10 C/m². Of that, −0.06 comes from the electrons with the atoms held, and −0.04 from the atoms' shifts.", "A plate's most nearly longitudinal thickness vibration has a coupling k² of up to 0.1%, with the plate's normal along (x, y, z) = (0.00, −0.94, 0.35). Along it, the static permittivity with the cell held is 13.7, and the stiffness against stretching is 130 GPa. A shear thickness vibration's k² is up to 0.1%, with the normal along (x, y, z) = (0.00, −0.57, 0.82). Its motion is along (x, y, z) = (0.00, 0.80, 0.61), with an e of 0.08 C/m² in size and a stiffness at zero field of 39.4 GPa. The static permittivity along that normal is 13.6.", "In a film that its substrate holds in the plane, the transverse coefficient e₃₁,f, which is the charge on its faces for a stretch in the plane, is up to 0.10 C/m² in size, with the film's normal along c. With that normal, e₃₁,f is −0.10 C/m² for any stretch in the plane. Of the −0.10, −0.09 comes from the electrons with the atoms held, and −0.01 from the atoms' shifts. The harvesting figure e₃₁,f²/ε is up to 0.08 GPa, with the normal along c, where the film's relative permittivity is 13.5.", "In size, the largest longitudinal d is 1.2 pC/N, along c. The largest voltage coefficient g of a plate with electrodes on its faces, which is d over the free crystal's permittivity, both along its normal, is 10.2 mV m/N, along c. The largest shear coefficient of any cut is 2.1 pC/N in size, with the field along (x, y, z) = (0.00, −0.60, 0.80), and the shear in a plane that contains the field. The hydrostatic coefficient, which is the polarisation that an equal pressure on all sides gives, is 0.1 pC/N in size. For a field along the polar axis, in whichever sense gives the larger result, the least of the three principal strain coefficients is −0.7 pC/N. That is no further from zero than its error of 0.8 pC/N, so its sign isn't settled.", "A comparison in PBEsol, with a U of 3.9 eV on Mn, on the crystal relaxed again, gave no result. In PBEsol+U the least direct gap is only 0.21 eV, under our limit of 0.3 eV, below which the response to a field may not be converged. That relaxation, and any run in PBEsol with phonons or Berry phases, count in this record's times, but not in its values.", "The remaining notes are on the crystal's structure and ground state.", "Without a U, the gap in r²SCAN of a compound with moments on an open d shell can be several times too narrow."]}, "run_times": {"this_property": ["r²SCAN finite-difference Γ-point phonons with their ground state (28 atoms, 72 k-points, spin-polarised): 48 min on 16 vCPUs (Intel Xeon).", "r²SCAN single point with Berry-phase polarisation, 60 runs (28 atoms, spin-polarised): from 38 s to 4.0 min (both of those: 100 k-points) on 16 vCPUs, summing to 1.9 h.", "HSE06 single point (28 atoms, 18 k-points, spin-polarised): 2.5 min on 16 vCPUs (Intel Xeon).", "HSE06 DFPT permittivity and Born charges with their ground state (28 atoms, 18 k-points, spin-polarised): 73 min on 32 vCPUs (Intel Xeon).", "PBEsol+U single point, 2 runs (28 atoms, 18 k-points, spin-polarised): 24 to 28 s each on 4 vCPUs (AMD EPYC).", "PBEsol+U single point, 3 runs (28 atoms, spin-polarised): from 22 s to 24 s (both of those: 72 k-points) on 16 vCPUs, summing to 69 s.", "PBEsol+U search for the lowest filling of the orbitals (28 atoms, 4 k-points, spin-polarised, light settings): 19 s on 4 vCPUs (AMD EPYC).", "PBEsol+U single point with band energies, 4 runs (28 atoms, 72 k-points, spin-polarised): from 29 s (bands at 5 k-points) to 88 s (bands at 96 k-points) on 16 vCPUs, summing to 3.9 min.", "PBEsol+U DFPT permittivity and Born charges with their ground state (28 atoms, 72 k-points, further k-points of its own for the field's response, spin-polarised): 22 min on 16 vCPUs (Intel Xeon).", "PBEsol+U relaxation (28 atoms, 36 k-points, spin-polarised, 5 steps): 37 s on 16 vCPUs (AMD EPYC).", "Together these used 90 vCPU-hours."]}}